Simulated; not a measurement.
{"material": "Sc₃CoC₄ on Ga₂AsSb(001)", "family": "metallic compounds on III–V and II–VI semiconductors", "design": {"semiconductor": "Ga2AsSb", "face": "(001)", "contact": "Sc3CoC4"}, "name": "Sc₃CoC₄ on Ga₂AsSb(001)", "semiconductor": "Ga2AsSb", "semiconductor_face": "(001)", "contact": "Sc3CoC4", "contact_structure": "relaxed from COD 4109719", "contact_space_group": "Immm", "spin": "none, so any magnetic order is left out", "terminating_element": null, "segregated_element": null, "method": "Periodic cells of alternating semiconductor and contact, each with two interfaces and its own orientation of the contact, which takes the strain. The learned potential PET-MAD chose each cell's endings and arrangement. Our DFT code then relaxed all but the semiconductor's middle in r²SCAN (PAW, 480 eV). A barrier joins r²SCAN's Fermi level to the bulk's HSE06 band edges through the electrostatic potential in that middle, with spin–orbit coupling in the valence edge. It and the interface energy are means of the cell's two interfaces. The interface energy is against the bulk semiconductor and the strained contact, whose strain energy is the learned potential's, at the chemical potentials given, which are in the middle of any range that is left free, and against the pure element for any added atoms. That with no reservoir has each cell at the potentials that favour it least, of those that the two crystals allow with the difference between the two mixed elements held as given. A relaxation has settled once its forces are under 0.12 eV/Å and the next step promises under 0.03 eV, or once they are under 0.35 eV/Å and two steps have gained under 0.03 eV.", "check_against_measurements": {"summary": "This method failed its comparison with measurements on such contacts. Against 47 published barriers of cleanly laid contacts on III–V crystals, nearly all pure metals and two on an antimony-covered face, it was 0.30 eV off (root mean square), and 0.19 eV too low on average. The difference between two contacts on one crystal was 0.22 eV off, which is worse than the 0.17 eV of predicting none, though the difference between two semiconductors under one metal did beat that. These compounds, the ordered alloys and interface energies are unchecked. So these values are this method's, and aren't known to be a real contact's.", "properties": {}}, "notes": ["arsenic's chemical potential is against its layers as r²SCAN relaxed them, which lie much further apart than in grey arsenic", "every interface is clean and at 0 K; the search lets the outer 3 to 4 Å of each crystal mix, which for a reactive metal can take up most or all of the contact, as that may be only 11 Å thick", "the search is short and can miss the lowest arrangement, and the barriers have no image lowering or band bending", "the k-mesh is shifted to leave out the zone's centre, so states at a band's very edge aren't sampled; a negative barrier means that the Fermi level lies in the band, and its size is rough", "VASP supplied the band edges' small steps from the k-mesh to the true extrema, and the spin–orbit shift", "the two mixed elements' chemical potentials differ as the energies of formation of GaAs and GaSb do, or as nearly as the contact allows", "Ga₂AsSb is an ordered crystal, which stands for the alloy with equal parts", "a parent compound's calculated gap is 0.2 to 0.4 eV too narrow, so this crystal's is probably narrower than the real alloy's"], "caution": "Some of these results are doubtful; see the notes after them.", "electron_barrier_eV": -0.03, "hole_barrier_eV": 0.44, "hse06_band_gap_eV": 0.41, "interface_energy_J_per_m2": -0.18, "interface_energy_with_no_reservoir_J_per_m2": 1.15, "values_are": "means over the cells", "cells_without_a_result": 0, "barrier_standard_error_eV": 0.13, "barrier_standard_error_is": "from these cells' scatter", "chemical_potentials_against_the_elements_eV": {"Ga": -0.2, "As": -0.63, "Sb": -0.2, "Sc": -0.54, "Co": -1.63, "C": -0.41}, "cells": [{"contact_face": "(001)", "contact_strains_percent": [3.0, -2.1], "area_angstrom2": 104.6, "formula": "C56As25Co14Ga42Sb24Sc57", "electron_barrier_eV": 0.1, "hole_barrier_eV": 0.31, "interface_energy_J_per_m2": -0.31, "rough_electron_barriers_at_the_semiconductors_upper_and_lower_faces_from_the_field_in_its_middle_eV": [0.23, -0.02], "depth_of_the_deepest_atom_whose_bonding_differs_from_the_bulks_angstrom": 4.5, "k_mesh": [4, 2, 1], "largest_force_eV_per_angstrom": 0.065, "relaxation_settled": true, "thickest_mixed_layer_angstrom": 2.0, "contact_atoms": 127, "contact_atoms_over_3.6_angstrom_from_the_semiconductors": 98, "structure_from_the_learned_potential": {"lattice_angstrom": [[-8.351, 0.0, 0.0], [-4.176, -12.527, 0.0], [6.005, 5.28, 37.121]], "species": ["C", "C", "C", "C", "C", "C", "C", "C", "C", "C", "C", "C", "C", "C", "Sc", "Sc", "Sc", "Sc", "Sc", "Sc", "Sc", "Sc", "Sc", "Sc", "Sc", "Sc", "Sc", "Sc", "As", "Sb", "Sb", "Sb", "Sb", "Sb", "Sb", "Sc", "Ga", "Ga", "Ga", "Ga", "Ga", "Ga", "As", "As", "As", "As", "As", "As", "Ga", "Ga", "Ga", "Ga", "Ga", "Ga", "Sb", "Sb", "Sb", "Sb", "Sb", "Sb", "Ga", "Ga", "Ga", "Ga", "Ga", "Ga", "As", "As", "As", "As", "As", "As", "Ga", "Ga", "Ga", "Ga", "Ga", "Ga", "Sb", "Sb", "Sb", "Sb", "Sb", "Sb", "Ga", "Ga", "Ga", "Ga", "Ga", "Ga", "As", "As", "As", "As", "As", "As", "Ga", "Ga", "Ga", "Ga", "Ga", "Ga", "Sb", "Sb", "Sb", "Sb", "Sb", "Sb", "Ga", "Ga", "Ga", "Ga", "Ga", "Ga", "As", "As", "As", "As", "As", "As", "Sc", "Sc", "Sc", "Sc", "Sc", "Sc", "Sc", "Sc", "Sc", "Sc", "Sc", "Sc", "Sc", "Sc", "C", "C", "C", "C", "C", "C", "C", "C", "C", "C", "C", "C", "C", "C", "Co", "Co", "Co", "Co", "Co", "Co", "Co", "Sc", "Sc", "Sc", "Sc", "Sc", "Sc", "Sc", "C", "C", "C", "C", "C", "C", "C", "C", "C", "C", "C", "C", "C", "C", "Sc", "Sc", "Sc", "Sc", "Sc", "Sc", "Sc", "Sc", "Sc", "Sc", "Sc", "Sc", "Sc", "Sc", "C", "C", "C", "C", "C", "C", "C", "C", "C", "C", "C", "C", "C", "C", "Co", "Co", "Co", "Co", "Co", "Co", "Co", "Sc", "Sc", "Sc", "Sc", "Sc", "Sc", "Sc"], "cartesian_positions_angstrom": [[-6.174, -6.385, -14.25], [-5.335, -7.58, -14.241], [-6.764, -11.775, -14.204], [-1.718, -0.414, -14.202], [-3.78, -9.956, -14.194], [-9.16, -8.178, -14.181], [-4.691, -2.216, -14.187], [-7.679, -4.012, -14.188], [-8.341, -9.369, -14.182], [-3.161, -4.615, -14.185], [-2.304, -5.777, -14.176], [-11.288, -11.141, -14.17], [-8.493, -2.825, -14.178], [-5.544, -1.044, -14.167], [-5.404, -4.309, -13.612], [-6.086, -9.671, -13.631], [-2.393, -2.526, -13.61], [-7.801, -0.725, -13.575], [-3.076, -7.858, -13.562], [-9.033, -11.474, -13.559], [-8.436, -6.093, -13.532], [-5.798, -6.969, -12.07], [-6.312, -12.343, -11.984], [-11.803, -10.493, -11.947], [-5.016, -1.72, -11.924], [-2.754, -5.151, -11.894], [-8.817, -8.782, -11.882], [-7.977, -3.453, -11.85], [-5.318, -4.345, -10.972], [-6.225, -9.698, -10.795], [-2.23, -2.445, -10.779], [-7.654, -0.677, -10.704], [-3.304, -7.757, -10.662], [-9.12, -11.516, -10.655], [-8.304, -6.168, -10.553], [-5.705, -6.107, -8.973], [-8.513, -8.566, -8.951], [-8.453, -3.754, -8.942], [-4.17, -3.229, -8.706], [-4.328, -0.614, -8.52], [-4.12, -11.813, -8.467], [-4.024, -9.224, -8.435], [-10.377, -8.393, -7.214], [-2.133, -4.14, -7.434], [-6.285, -8.342, -7.44], [-6.334, -4.14, -7.332], [-10.475, -12.518, -7.157], [-6.297, -12.518, -7.42], [-10.403, -10.424, -5.84], [-10.456, -6.217, -5.954], [-6.296, -10.474, -5.949], [-6.26, -6.276, -5.898], [-6.284, -2.073, -5.854], [-2.068, -2.084, -5.97], [-8.351, -10.439, -4.326], [-8.351, -6.264, -4.326], [-4.176, -10.439, -4.326], [-4.176, -6.264, -4.326], [-4.176, -2.088, -4.326], [-8.351, -2.088, -4.326], [-8.351, -8.351, -2.748], [-8.351, -4.176, -2.748], [-4.176, -8.351, -2.748], [-4.176, -4.176, -2.748], [-8.351, -12.527, -2.748], [0.0, 0.0, -2.748], [-10.439, -8.351, -1.374], [-2.088, -4.176, -1.374], [-6.264, -8.351, -1.374], [-6.264, -4.176, -1.374], [-10.439, -12.527, -1.374], [-6.264, -12.527, -1.374], [-10.439, -10.439, 0.0], [-10.439, -6.264, 0.0], [-6.264, -10.439, 0.0], [-6.264, -6.264, 0.0], [-6.264, -2.088, 0.0], [-2.088, -2.088, 0.0], [-8.351, -10.439, 1.579], [-8.351, -6.264, 1.579], [-4.176, -10.439, 1.579], [-4.176, -6.264, 1.579], [-4.176, -2.088, 1.579], [-8.351, -2.088, 1.579], [-8.351, -8.351, 3.158], [-8.351, -4.176, 3.158], [-4.176, -8.351, 3.158], [-4.176, -4.176, 3.158], [-8.351, -12.527, 3.158], [0.0, 0.0, 3.158], [-10.439, -8.351, 4.531], [-2.088, -4.176, 4.531], [-6.264, -8.351, 4.531], [-6.264, -4.176, 4.531], [-10.439, -12.527, 4.531], [-6.264, -12.527, 4.531], [-10.47, -10.444, 5.953], [-10.278, -6.256, 5.874], [-6.365, -10.435, 5.886], [-6.181, -6.216, 5.873], [-6.4, -2.118, 5.925], [-2.11, -2.133, 5.977], [-8.215, -5.779, 7.449], [-4.025, -6.32, 7.422], [-4.295, -2.128, 7.46], [-8.394, -10.2, 7.579], [-4.328, -10.627, 7.513], [-8.382, -2.695, 7.662], [-7.98, -12.489, 8.832], [-4.796, -8.401, 8.85], [-7.406, -7.94, 8.886], [-4.085, -4.254, 9.06], [-5.458, -12.382, 9.208], [-8.275, -1.842, 10.387], [-2.397, -3.441, 10.753], [-9.519, -12.543, 10.795], [-5.662, -5.234, 10.783], [-3.324, -8.768, 10.828], [-8.646, -7.195, 10.906], [-6.355, -10.584, 10.938], [-8.989, -9.813, 11.673], [-5.968, -7.968, 11.664], [-12.087, -11.446, 11.696], [-2.548, -0.69, 11.68], [-2.956, -6.158, 11.706], [-8.276, -4.52, 11.692], [-5.364, -2.653, 11.72], [-8.097, -1.722, 13.278], [-9.32, -12.451, 13.41], [-2.677, -3.481, 13.39], [-5.65, -5.293, 13.412], [-3.322, -8.84, 13.43], [-8.648, -7.119, 13.459], [-6.318, -10.64, 13.486], [-1.99, -1.378, 13.95], [-11.577, -12.148, 13.962], [-2.559, -6.752, 13.986], [-9.426, -9.2, 13.999], [-8.577, -10.353, 14.002], [-8.771, -3.81, 13.96], [-5.838, -2.03, 13.96], [-3.405, -5.585, 13.984], [-4.952, -3.181, 13.968], [-7.934, -4.988, 13.979], [-4.031, -10.951, 13.992], [-2.865, -0.231, 13.985], [-5.562, -8.544, 14.026], [-6.384, -7.378, 14.026], [-7.164, -6.175, 15.502], [-10.175, -7.977, 15.502], [-4.785, -9.751, 15.513], [-6.62, -0.833, 15.463], [-7.804, -11.564, 15.502], [-1.195, -2.59, 15.458], [-4.188, -4.384, 15.485], [-7.492, -8.87, 15.552], [-10.485, -10.67, 15.518], [-5.098, -12.458, 15.492], [-6.888, -3.495, 15.48], [-3.912, -1.714, 15.492], [-9.858, -5.281, 15.502], [-4.488, -7.066, 15.536], [-6.391, -7.362, 16.967], [-9.39, -9.161, 16.965], [-4.019, -10.954, 16.961], [-5.809, -2.004, 16.942], [-2.825, -0.216, 16.948], [-8.779, -3.784, 16.945], [-3.403, -5.567, 16.956], [-7.965, -4.987, 16.955], [-2.593, -6.778, 16.963], [-5.582, -8.573, 16.971], [-11.563, -12.165, 16.951], [-8.58, -10.374, 16.964], [-2.008, -1.418, 16.94], [-4.989, -3.203, 16.947], [-8.677, -7.073, 17.734], [-3.305, -8.87, 17.744], [-6.29, -10.664, 17.732], [-8.082, -1.714, 17.725], [-9.282, -12.456, 17.73], [-2.707, -3.495, 17.726], [-5.693, -5.281, 17.734], [-5.988, -7.971, 19.197], [-8.969, -9.763, 19.195], [-11.957, -11.557, 19.193], [-5.394, -2.604, 19.187], [-2.417, -0.818, 19.184], [-8.384, -4.393, 19.197], [-3.015, -6.182, 19.193], [-8.266, -7.675, 19.971], [-11.248, -9.47, 19.973], [-5.881, -11.258, 19.967], [-7.676, -2.31, 19.96], [-4.686, -0.521, 19.969], [-2.315, -4.102, 19.967], [-5.284, -5.887, 19.973], [-6.686, -10.05, 19.971], [-9.67, -11.84, 19.968], [-8.489, -1.11, 19.958], [-6.097, -4.683, 19.969], [-3.125, -2.897, 19.968], [-9.08, -6.473, 19.971], [-3.706, -8.261, 19.978], [-7.462, -8.86, 21.429], [-10.448, -10.654, 21.426], [-5.101, -12.452, 21.42], [-6.887, -3.486, 21.416], [-3.902, -1.703, 21.443], [-9.899, -5.296, 21.426], [-4.492, -7.071, 21.445], [-7.764, -11.56, 21.422], [-6.583, -0.813, 21.412], [-1.249, -2.599, 21.416], [-7.183, -6.178, 21.43], [-4.221, -4.387, 21.438], [-10.166, -7.976, 21.431], [-4.786, -9.764, 21.427]]}, "structure_relaxed_in_r2scan": {"lattice_angstrom": [[-8.351, 0.0, 0.0], [-4.176, -12.527, 0.0], [6.001, 5.286, 37.113]], "species": ["C", "C", "C", "C", "C", "C", "C", "C", "C", "C", "C", "C", "C", "C", "Sc", "Sc", "Sc", "Sc", "Sc", "Sc", "Sc", "Sc", "Sc", "Sc", "Sc", "Sc", "Sc", "Sc", "As", "Sb", "Sb", "Sb", "Sb", "Sb", "Sb", "Sc", "Ga", "Ga", "Ga", "Ga", "Ga", "Ga", "As", "As", "As", "As", "As", "As", "Ga", "Ga", "Ga", "Ga", "Ga", "Ga", "Sb", "Sb", "Sb", "Sb", "Sb", "Sb", "Ga", "Ga", "Ga", "Ga", "Ga", "Ga", "As", "As", "As", "As", "As", "As", "Ga", "Ga", "Ga", "Ga", "Ga", "Ga", "Sb", "Sb", "Sb", "Sb", "Sb", "Sb", "Ga", "Ga", "Ga", "Ga", "Ga", "Ga", "As", "As", "As", "As", "As", "As", "Ga", "Ga", "Ga", "Ga", "Ga", "Ga", "Sb", "Sb", "Sb", "Sb", "Sb", "Sb", "Ga", "Ga", "Ga", "Ga", "Ga", "Ga", "As", "As", "As", "As", "As", "As", "Sc", "Sc", "Sc", "Sc", "Sc", "Sc", "Sc", "Sc", "Sc", "Sc", "Sc", "Sc", "Sc", "Sc", "C", "C", "C", "C", "C", "C", "C", "C", "C", "C", "C", "C", "C", "C", "Co", "Co", "Co", "Co", "Co", "Co", "Co", "Sc", "Sc", "Sc", "Sc", "Sc", "Sc", "Sc", "C", "C", "C", "C", "C", "C", "C", "C", "C", "C", "C", "C", "C", "C", "Sc", "Sc", "Sc", "Sc", "Sc", "Sc", "Sc", "Sc", "Sc", "Sc", "Sc", "Sc", "Sc", "Sc", "C", "C", "C", "C", "C", "C", "C", "C", "C", "C", "C", "C", "C", "C", "Co", "Co", "Co", "Co", "Co", "Co", "Co", "Sc", "Sc", "Sc", "Sc", "Sc", "Sc", "Sc"], "cartesian_positions_angstrom": [[-6.177, -6.401, -14.264], [-5.329, -7.569, -14.252], [-6.748, -11.778, -14.232], [-1.718, -0.417, -14.232], [-3.783, -9.977, -14.231], [-9.157, -8.194, -14.205], [-4.692, -2.22, -14.223], [-7.667, -4.009, -14.205], [-8.328, -9.362, -14.207], [-3.156, -4.631, -14.212], [-2.303, -5.782, -14.201], [-11.293, -11.151, -14.212], [-8.497, -2.846, -14.192], [-5.534, -1.05, -14.201], [-5.397, -4.318, -13.63], [-6.074, -9.668, -13.634], [-2.395, -2.531, -13.629], [-7.807, -0.734, -13.6], [-3.076, -7.878, -13.586], [-9.016, -11.468, -13.586], [-8.427, -6.101, -13.549], [-5.793, -6.964, -12.066], [-6.298, -12.343, -12.018], [-11.751, -10.524, -12.012], [-5.037, -1.702, -11.99], [-2.759, -5.168, -11.936], [-8.824, -8.807, -11.917], [-7.987, -3.441, -11.883], [-5.274, -4.316, -10.97], [-6.18, -9.698, -10.781], [-2.243, -2.45, -10.807], [-7.68, -0.68, -10.72], [-3.317, -7.817, -10.697], [-9.021, -11.532, -10.688], [-8.304, -6.181, -10.59], [-5.71, -6.102, -8.989], [-8.527, -8.567, -8.974], [-8.429, -3.806, -8.956], [-4.203, -3.178, -8.719], [-4.347, -0.588, -8.502], [-4.104, -11.807, -8.456], [-4.016, -9.232, -8.426], [-10.368, -8.376, -7.194], [-2.136, -4.13, -7.432], [-6.288, -8.334, -7.432], [-6.359, -4.161, -7.297], [-10.477, -12.509, -7.125], [-6.299, -12.52, -7.403], [-10.403, -10.408, -5.825], [-10.458, -6.202, -5.948], [-6.298, -10.474, -5.943], [-6.26, -6.289, -5.889], [-6.287, -2.088, -5.851], [-2.067, -2.084, -5.962], [-8.351, -10.439, -4.326], [-8.351, -6.264, -4.326], [-4.176, -10.439, -4.326], [-4.176, -6.264, -4.326], [-4.176, -2.088, -4.326], [-8.351, -2.088, -4.326], [-8.351, -8.351, -2.748], [-8.351, -4.176, -2.748], [-4.176, -8.351, -2.748], [-4.176, -4.176, -2.748], [-8.351, -12.527, -2.748], [0.0, 0.0, -2.748], [-10.439, -8.351, -1.374], [-2.088, -4.176, -1.374], [-6.264, -8.351, -1.374], [-6.264, -4.176, -1.374], [-10.439, -12.527, -1.374], [-6.264, -12.527, -1.374], [-10.439, -10.439, 0.0], [-10.439, -6.264, 0.0], [-6.264, -10.439, 0.0], [-6.264, -6.264, 0.0], [-6.264, -2.088, 0.0], [-2.088, -2.088, 0.0], [-8.351, -10.439, 1.579], [-8.351, -6.264, 1.579], [-4.176, -10.439, 1.579], [-4.176, -6.264, 1.579], [-4.176, -2.088, 1.579], [-8.351, -2.088, 1.579], [-8.351, -8.351, 3.158], [-8.351, -4.176, 3.158], [-4.176, -8.351, 3.158], [-4.176, -4.176, 3.158], [-8.351, -12.527, 3.158], [0.0, 0.0, 3.158], [-10.439, -8.351, 4.531], [-2.088, -4.176, 4.531], [-6.264, -8.351, 4.531], [-6.264, -4.176, 4.531], [-10.439, -12.527, 4.531], [-6.264, -12.527, 4.531], [-10.473, -10.443, 5.967], [-10.255, -6.266, 5.884], [-6.346, -10.438, 5.882], [-6.2, -6.212, 5.899], [-6.42, -2.107, 5.921], [-2.103, -2.128, 5.989], [-8.222, -5.802, 7.492], [-4.012, -6.329, 7.431], [-4.316, -2.135, 7.451], [-8.374, -10.216, 7.564], [-4.317, -10.623, 7.52], [-8.383, -2.622, 7.666], [-7.986, -12.495, 8.838], [-4.812, -8.412, 8.869], [-7.397, -7.966, 8.874], [-4.074, -4.249, 9.048], [-5.452, -12.46, 9.145], [-8.291, -1.802, 10.39], [-2.38, -3.444, 10.745], [-9.513, -12.558, 10.803], [-5.642, -5.226, 10.774], [-3.359, -8.737, 10.863], [-8.608, -7.251, 10.917], [-6.342, -10.618, 10.928], [-8.981, -9.817, 11.726], [-5.976, -7.982, 11.714], [-12.098, -11.43, 11.712], [-2.562, -0.685, 11.706], [-2.943, -6.174, 11.722], [-8.257, -4.544, 11.678], [-5.372, -2.65, 11.738], [-8.097, -1.718, 13.281], [-9.315, -12.443, 13.411], [-2.678, -3.493, 13.383], [-5.646, -5.285, 13.41], [-3.322, -8.847, 13.444], [-8.64, -7.119, 13.456], [-6.312, -10.642, 13.478], [-2.007, -1.38, 13.96], [-11.569, -12.132, 13.973], [-2.55, -6.746, 13.992], [-9.424, -9.207, 14.014], [-8.571, -10.344, 14.019], [-8.771, -3.82, 13.953], [-5.841, -2.036, 13.964], [-3.415, -5.606, 13.988], [-4.95, -3.17, 13.976], [-7.941, -4.986, 13.98], [-4.04, -10.963, 14.007], [-2.868, -0.236, 14.0], [-5.568, -8.545, 14.04], [-6.382, -7.382, 14.032], [-7.171, -6.174, 15.487], [-10.162, -7.972, 15.493], [-4.8, -9.762, 15.507], [-6.612, -0.824, 15.453], [-7.796, -11.559, 15.494], [-1.214, -2.599, 15.444], [-4.189, -4.383, 15.471], [-7.482, -8.866, 15.548], [-10.479, -10.667, 15.522], [-5.098, -12.458, 15.494], [-6.891, -3.491, 15.475], [-3.914, -1.71, 15.49], [-9.858, -5.283, 15.497], [-4.488, -7.069, 15.532], [-6.388, -7.356, 16.956], [-9.377, -9.152, 16.954], [-4.017, -10.951, 16.948], [-5.808, -1.999, 16.926], [-2.819, -0.212, 16.936], [-8.779, -3.78, 16.927], [-3.401, -5.564, 16.943], [-7.968, -4.993, 16.934], [-2.601, -6.787, 16.947], [-5.581, -8.578, 16.96], [-11.563, -12.169, 16.939], [-8.581, -10.379, 16.953], [-2.011, -1.426, 16.926], [-4.994, -3.209, 16.929], [-8.675, -7.071, 17.725], [-3.302, -8.868, 17.729], [-6.287, -10.662, 17.726], [-8.082, -1.712, 17.709], [-9.279, -12.453, 17.717], [-2.708, -3.494, 17.71], [-5.693, -5.279, 17.716], [-5.988, -7.97, 19.19], [-8.968, -9.764, 19.186], [-11.957, -11.557, 19.184], [-5.394, -2.602, 19.178], [-2.414, -0.816, 19.176], [-8.383, -4.389, 19.176], [-3.013, -6.178, 19.185], [-8.272, -7.683, 19.961], [-11.254, -9.478, 19.965], [-5.883, -11.265, 19.959], [-7.684, -2.317, 19.95], [-4.692, -0.529, 19.961], [-2.316, -4.103, 19.957], [-5.292, -5.892, 19.961], [-6.689, -10.049, 19.96], [-9.671, -11.84, 19.959], [-8.488, -1.104, 19.95], [-6.098, -4.68, 19.955], [-3.121, -2.889, 19.958], [-9.078, -6.468, 19.961], [-3.704, -8.258, 19.968], [-7.471, -8.867, 21.418], [-10.451, -10.659, 21.415], [-5.102, -12.45, 21.416], [-6.9, -3.495, 21.404], [-3.904, -1.707, 21.432], [-9.878, -5.285, 21.412], [-4.5, -7.075, 21.43], [-7.762, -11.559, 21.401], [-6.583, -0.819, 21.395], [-1.241, -2.597, 21.396], [-7.187, -6.177, 21.403], [-4.216, -4.385, 21.411], [-10.163, -7.971, 21.408], [-4.786, -9.767, 21.405]]}}, {"contact_face": "(101)", "contact_strains_percent": [1.0, -3.2], "area_angstrom2": 104.6, "formula": "C48As28Co12Ga48Sb24Sc51", "electron_barrier_eV": -0.16, "hole_barrier_eV": 0.57, "interface_energy_J_per_m2": -0.04, "rough_electron_barriers_at_the_semiconductors_upper_and_lower_faces_from_the_field_in_its_middle_eV": [-0.26, -0.06], "k_mesh": [4, 2, 1], "largest_force_eV_per_angstrom": 0.119, "relaxation_settled": true, "thickest_mixed_layer_angstrom": 1.2, "contact_atoms": 111, "contact_atoms_over_3.6_angstrom_from_the_semiconductors": 78, "structure_from_the_learned_potential": {"lattice_angstrom": [[8.351, 0.0, 0.0], [0.0, 12.527, 0.0], [0.005, -5.732, 37.593]], "species": ["C", "C", "C", "C", "C", "C", "C", "C", "Co", "Co", "Co", "Co", "C", "C", "C", "C", "C", "C", "C", "C", "Sc", "Sc", "Sc", "Sc", "Sc", "Sc", "Sc", "Sc", "Sc", "Sc", "Sc", "Sc", "As", "As", "As", "Ga", "As", "As", "Ga", "Ga", "Sc", "Sc", "Ga", "Ga", "Ga", "Sb", "Sb", "Sb", "Sb", "Sb", "Sb", "Ga", "Ga", "Ga", "Ga", "Ga", "Ga", "As", "As", "As", "As", "As", "As", "Ga", "Ga", "Ga", "Ga", "Ga", "Ga", "Sb", "Sb", "Sb", "Sb", "Sb", "Sb", "Ga", "Ga", "Ga", "Ga", "Ga", "Ga", "As", "As", "As", "As", "As", "As", "Ga", "Ga", "Ga", "Ga", "Ga", "Ga", "Sb", "Sb", "Sb", "Sb", "Sb", "Sb", "Ga", "Ga", "Ga", "Ga", "Ga", "Ga", "As", "As", "As", "As", "As", "As", "Ga", "Ga", "Ga", "Ga", "Ga", "Ga", "Sb", "Sb", "Sb", "Sb", "Sb", "Sb", "Ga", "Ga", "Ga", "Ga", "Ga", "Ga", "Sc", "As", "As", "As", "As", "As", "Sc", "Sc", "Sc", "Sc", "Sc", "Sc", "Sc", "Sc", "Sc", "Sc", "Sc", "Sc", "C", "C", "C", "C", "C", "C", "C", "C", "Co", "Co", "Co", "Co", "C", "C", "C", "C", "C", "C", "C", "C", "Sc", "Sc", "Sc", "Sc", "Sc", "Sc", "Sc", "Sc", "Sc", "Sc", "Sc", "Sc", "C", "C", "C", "C", "C", "C", "C", "C", "Co", "Co", "Co", "Co", "C", "C", "C", "C", "C", "C", "C", "C", "Sc", "Sc", "Sc", "Sc", "Sc", "Sc", "Sc", "Sc", "Sc", "Sc", "Sc", "Sc"], "cartesian_positions_angstrom": [[0.726, 9.288, -17.636], [3.444, 9.286, -17.643], [4.902, 9.288, -17.637], [7.619, 9.286, -17.644], [6.987, 3.044, -17.397], [5.535, 3.045, -17.398], [2.81, 3.045, -17.383], [1.361, 3.045, -17.384], [6.262, 7.877, -17.22], [2.086, 7.878, -17.193], [8.348, 1.608, -16.968], [4.177, 1.608, -16.968], [7.008, 0.155, -16.641], [5.518, 0.151, -16.644], [4.896, 6.511, -16.658], [2.836, 0.151, -16.63], [7.625, 6.508, -16.664], [1.339, 0.148, -16.634], [0.734, 6.515, -16.629], [3.436, 6.512, -16.635], [2.089, 10.544, -16.395], [6.265, 10.535, -16.388], [4.168, 4.342, -15.984], [8.354, 4.341, -15.984], [8.349, 8.485, -15.596], [4.173, 8.485, -15.597], [2.087, 1.94, -15.453], [6.261, 1.98, -15.442], [6.262, 6.523, -14.861], [8.333, 12.162, -14.83], [4.193, 12.161, -14.828], [2.087, 6.558, -14.786], [2.08, 9.44, -14.001], [6.256, 9.35, -13.995], [2.087, 4.092, -13.721], [6.264, 4.142, -13.559], [6.264, 0.487, -13.118], [2.086, 0.505, -13.044], [8.266, 5.743, -13.003], [4.26, 5.733, -13.007], [4.264, 2.372, -12.867], [8.263, 2.376, -12.868], [6.267, 10.756, -12.0], [2.091, 10.734, -11.938], [2.084, 2.064, -10.981], [3.547, 6.171, -10.359], [0.625, 6.173, -10.357], [4.193, 10.482, -10.374], [8.341, 10.481, -10.375], [4.521, 2.129, -10.046], [7.999, 2.128, -10.044], [4.119, 8.329, -8.819], [0.059, 8.33, -8.816], [8.329, 12.468, -8.62], [4.204, 12.467, -8.62], [4.118, 4.244, -8.581], [0.057, 4.245, -8.583], [6.266, -0.045, -7.229], [6.264, 4.284, -7.285], [6.264, 8.308, -7.446], [2.09, 12.508, -7.287], [2.087, 4.174, -7.175], [2.09, 8.378, -7.332], [6.264, 10.373, -5.926], [6.264, 2.121, -5.922], [6.263, 6.322, -5.91], [2.088, 10.441, -5.902], [2.088, 2.053, -5.881], [2.088, 6.304, -5.892], [0.0, 10.439, -4.326], [8.351, 2.088, -4.326], [0.0, 6.264, -4.326], [4.176, 10.439, -4.326], [4.176, 2.088, -4.326], [4.176, 6.264, -4.326], [0.0, 0.0, -2.748], [8.351, 4.176, -2.748], [8.351, 8.351, -2.748], [4.176, 12.527, -2.748], [4.176, 4.176, -2.748], [4.176, 8.351, -2.748], [6.264, 0.0, -1.374], [6.264, 4.176, -1.374], [6.264, 8.351, -1.374], [2.088, 12.527, -1.374], [2.088, 4.176, -1.374], [2.088, 8.351, -1.374], [6.264, 10.439, 0.0], [6.264, 2.088, 0.0], [6.264, 6.264, 0.0], [2.088, 10.439, 0.0], [2.088, 2.088, 0.0], [2.088, 6.264, 0.0], [0.0, 10.439, 1.579], [8.351, 2.088, 1.579], [0.0, 6.264, 1.579], [4.176, 10.439, 1.579], [4.176, 2.088, 1.579], [4.176, 6.264, 1.579], [0.0, 0.0, 3.158], [8.351, 4.176, 3.158], [8.351, 8.351, 3.158], [4.176, 12.527, 3.158], [4.176, 4.176, 3.158], [4.176, 8.351, 3.158], [6.264, 0.0, 4.531], [6.264, 4.176, 4.531], [6.264, 8.351, 4.531], [2.088, 12.527, 4.531], [2.088, 4.176, 4.531], [2.088, 8.351, 4.531], [6.26, 10.459, 5.87], [6.26, 2.077, 5.962], [6.261, 6.247, 5.858], [2.086, 10.477, 5.908], [2.085, 2.086, 5.931], [2.085, 6.238, 5.871], [8.344, 6.17, 7.418], [4.178, 6.172, 7.418], [8.32, 10.698, 7.533], [4.2, 10.703, 7.539], [0.023, 2.034, 7.566], [4.145, 2.034, 7.567], [0.091, 8.373, 8.735], [4.089, 8.376, 8.735], [4.173, 4.15, 9.135], [0.001, 4.148, 9.135], [8.26, 0.232, 9.527], [4.275, 0.234, 9.532], [6.265, 10.69, 9.752], [6.263, 8.04, 10.135], [2.088, 8.139, 10.22], [2.089, 11.752, 10.474], [2.085, 4.119, 10.582], [6.262, 4.044, 10.602], [6.265, 1.54, 11.516], [2.092, 1.688, 11.605], [4.184, 8.37, 11.794], [-0.013, 8.369, 11.795], [2.087, 6.181, 12.258], [6.263, 6.162, 12.267], [-0.001, 12.146, 12.322], [4.175, 12.146, 12.323], [8.334, 3.786, 12.79], [4.191, 3.787, 12.791], [2.088, 10.105, 12.947], [6.263, 10.092, 13.056], [7.614, 1.596, 13.348], [4.912, 1.597, 13.35], [3.451, 1.597, 13.368], [0.724, 1.598, 13.365], [5.529, 7.934, 13.532], [1.356, 7.95, 13.529], [6.996, 7.935, 13.537], [2.819, 7.952, 13.532], [4.173, 6.475, 13.813], [0.002, 6.475, 13.813], [6.264, 0.201, 13.885], [2.089, 0.218, 13.94], [1.358, 5.043, 14.177], [5.533, 5.037, 14.178], [2.816, 5.046, 14.181], [6.993, 5.04, 14.182], [3.437, 11.311, 14.328], [0.737, 11.313, 14.329], [7.626, 11.321, 14.37], [4.9, 11.324, 14.374], [0.013, 9.166, 14.977], [2.088, 2.877, 14.826], [4.166, 9.165, 14.977], [6.264, 2.863, 14.822], [-0.008, 0.691, 15.504], [2.088, 6.944, 15.519], [4.185, 0.691, 15.504], [6.264, 6.943, 15.518], [6.266, 11.039, 16.22], [0.001, 4.78, 16.088], [2.09, 11.033, 16.209], [4.179, 4.78, 16.088], [7.638, 2.592, 16.716], [1.378, 8.852, 16.842], [3.464, 2.592, 16.712], [5.554, 8.852, 16.84], [6.974, 8.851, 16.84], [0.712, 2.592, 16.714], [2.799, 8.852, 16.842], [4.89, 2.592, 16.718], [0.001, 7.446, 17.198], [2.09, 1.167, 17.154], [4.177, 7.446, 17.197], [6.265, 1.174, 17.18], [7.64, 12.275, 17.616], [1.371, 6.029, 17.564], [3.464, 12.271, 17.61], [5.547, 6.03, 17.563], [6.981, 6.032, 17.569], [0.715, 12.272, 17.613], [2.805, 6.031, 17.57], [4.89, 12.276, 17.62], [0.005, 10.097, 18.301], [2.091, 3.842, 18.109], [4.177, 10.097, 18.301], [6.267, 3.843, 18.108], [0.01, 1.645, 18.818], [2.09, 7.908, 18.926], [4.171, 1.645, 18.818], [6.265, 7.912, 18.925], [6.267, 12.004, 19.535], [0.003, 5.742, 19.403], [2.091, 12.008, 19.532], [4.182, 5.742, 19.403]]}, "structure_relaxed_in_r2scan": {"lattice_angstrom": [[8.351, 0.0, 0.0], [0.0, 12.527, 0.0], [0.002, -5.726, 37.648]], "species": ["C", "C", "C", "C", "C", "C", "C", "C", "Co", "Co", "Co", "Co", "C", "C", "C", "C", "C", "C", "C", "C", "Sc", "Sc", "Sc", "Sc", "Sc", "Sc", "Sc", "Sc", "Sc", "Sc", "Sc", "Sc", "As", "As", "As", "Ga", "As", "As", "Ga", "Ga", "Sc", "Sc", "Ga", "Ga", "Ga", "Sb", "Sb", "Sb", "Sb", "Sb", "Sb", "Ga", "Ga", "Ga", "Ga", "Ga", "Ga", "As", "As", "As", "As", "As", "As", "Ga", "Ga", "Ga", "Ga", "Ga", "Ga", "Sb", "Sb", "Sb", "Sb", "Sb", "Sb", "Ga", "Ga", "Ga", "Ga", "Ga", "Ga", "As", "As", "As", "As", "As", "As", "Ga", "Ga", "Ga", "Ga", "Ga", "Ga", "Sb", "Sb", "Sb", "Sb", "Sb", "Sb", "Ga", "Ga", "Ga", "Ga", "Ga", "Ga", "As", "As", "As", "As", "As", "As", "Ga", "Ga", "Ga", "Ga", "Ga", "Ga", "Sb", "Sb", "Sb", "Sb", "Sb", "Sb", "Ga", "Ga", "Ga", "Ga", "Ga", "Ga", "Sc", "As", "As", "As", "As", "As", "Sc", "Sc", "Sc", "Sc", "Sc", "Sc", "Sc", "Sc", "Sc", "Sc", "Sc", "Sc", "C", "C", "C", "C", "C", "C", "C", "C", "Co", "Co", "Co", "Co", "C", "C", "C", "C", "C", "C", "C", "C", "Sc", "Sc", "Sc", "Sc", "Sc", "Sc", "Sc", "Sc", "Sc", "Sc", "Sc", "Sc", "C", "C", "C", "C", "C", "C", "C", "C", "Co", "Co", "Co", "Co", "C", "C", "C", "C", "C", "C", "C", "C", "Sc", "Sc", "Sc", "Sc", "Sc", "Sc", "Sc", "Sc", "Sc", "Sc", "Sc", "Sc"], "cartesian_positions_angstrom": [[0.718, 9.295, -17.622], [3.454, 9.295, -17.624], [4.894, 9.295, -17.624], [7.629, 9.295, -17.625], [6.982, 3.053, -17.407], [5.541, 3.053, -17.408], [2.806, 3.052, -17.415], [1.366, 3.051, -17.416], [6.262, 7.909, -17.166], [2.086, 7.907, -17.15], [8.344, 1.625, -16.99], [4.18, 1.625, -16.99], [6.996, 0.187, -16.679], [5.528, 0.186, -16.679], [4.883, 6.529, -16.667], [2.825, 0.183, -16.686], [7.64, 6.528, -16.669], [1.347, 0.183, -16.686], [0.718, 6.532, -16.647], [3.453, 6.532, -16.65], [2.086, 10.578, -16.369], [6.262, 10.57, -16.357], [4.163, 4.35, -15.945], [8.36, 4.35, -15.945], [8.35, 8.51, -15.575], [4.173, 8.51, -15.575], [2.086, 1.959, -15.468], [6.262, 1.997, -15.44], [6.262, 6.558, -14.837], [8.348, 12.198, -14.806], [4.176, 12.198, -14.806], [2.086, 6.577, -14.76], [2.086, 9.409, -13.985], [6.262, 9.34, -13.978], [2.086, 4.082, -13.778], [6.262, 4.151, -13.553], [6.262, 0.498, -13.105], [2.086, 0.486, -13.049], [8.285, 5.703, -13.021], [4.238, 5.702, -13.022], [4.222, 2.362, -12.834], [8.302, 2.362, -12.834], [6.263, 10.773, -12.001], [2.087, 10.739, -11.936], [2.086, 2.166, -10.967], [3.537, 6.146, -10.381], [0.637, 6.145, -10.381], [4.193, 10.486, -10.366], [8.332, 10.486, -10.366], [4.553, 2.092, -10.017], [7.971, 2.092, -10.017], [4.111, 8.313, -8.842], [0.064, 8.313, -8.842], [8.33, 12.455, -8.608], [4.196, 12.455, -8.608], [4.113, 4.22, -8.593], [0.061, 4.22, -8.594], [6.263, -0.068, -7.214], [6.263, 4.278, -7.282], [6.263, 8.291, -7.453], [2.087, 12.495, -7.276], [2.087, 4.17, -7.176], [2.088, 8.364, -7.338], [6.264, 10.349, -5.931], [6.264, 2.113, -5.932], [6.264, 6.315, -5.911], [2.088, 10.426, -5.91], [2.088, 2.045, -5.888], [2.088, 6.298, -5.9], [0.0, 10.439, -4.326], [8.351, 2.088, -4.326], [0.0, 6.264, -4.326], [4.176, 10.439, -4.326], [4.176, 2.088, -4.326], [4.176, 6.264, -4.326], [0.0, 0.0, -2.748], [8.351, 4.176, -2.748], [8.351, 8.351, -2.748], [4.176, 12.527, -2.748], [4.176, 4.176, -2.748], [4.176, 8.351, -2.748], [6.264, 0.0, -1.374], [6.264, 4.176, -1.374], [6.264, 8.351, -1.374], [2.088, 12.527, -1.374], [2.088, 4.176, -1.374], [2.088, 8.351, -1.374], [6.264, 10.439, 0.0], [6.264, 2.088, 0.0], [6.264, 6.264, 0.0], [2.088, 10.439, 0.0], [2.088, 2.088, 0.0], [2.088, 6.264, 0.0], [0.0, 10.439, 1.579], [8.351, 2.088, 1.579], [0.0, 6.264, 1.579], [4.176, 10.439, 1.579], [4.176, 2.088, 1.579], [4.176, 6.264, 1.579], [0.0, 0.0, 3.158], [8.351, 4.176, 3.158], [8.351, 8.351, 3.158], [4.176, 12.527, 3.158], [4.176, 4.176, 3.158], [4.176, 8.351, 3.158], [6.264, 0.0, 4.531], [6.264, 4.176, 4.531], [6.264, 8.351, 4.531], [2.088, 12.527, 4.531], [2.088, 4.176, 4.531], [2.088, 8.351, 4.531], [6.263, 10.445, 5.887], [6.263, 2.08, 5.966], [6.263, 6.25, 5.853], [2.088, 10.477, 5.942], [2.088, 2.093, 5.938], [2.088, 6.243, 5.863], [8.345, 6.218, 7.411], [4.181, 6.217, 7.412], [8.308, 10.744, 7.531], [4.218, 10.744, 7.532], [0.02, 2.055, 7.564], [4.155, 2.054, 7.564], [0.072, 8.422, 8.736], [4.103, 8.421, 8.736], [4.179, 4.187, 9.118], [-0.004, 4.188, 9.118], [8.266, 0.309, 9.581], [4.26, 0.309, 9.582], [6.264, 10.699, 9.831], [6.263, 7.979, 10.14], [2.087, 8.06, 10.206], [2.087, 11.693, 10.418], [2.087, 4.056, 10.55], [6.263, 3.97, 10.575], [6.263, 1.441, 11.448], [2.088, 1.63, 11.605], [4.19, 8.36, 11.777], [-0.016, 8.36, 11.777], [2.087, 6.138, 12.262], [6.263, 6.121, 12.261], [0.015, 12.113, 12.321], [4.16, 12.112, 12.321], [8.334, 3.741, 12.763], [4.193, 3.741, 12.763], [2.087, 10.065, 12.924], [6.263, 10.067, 13.027], [7.633, 1.578, 13.384], [4.893, 1.578, 13.385], [3.458, 1.581, 13.428], [0.717, 1.581, 13.428], [5.542, 7.902, 13.553], [1.367, 7.918, 13.548], [6.984, 7.902, 13.554], [2.808, 7.919, 13.55], [4.176, 6.457, 13.78], [-0.001, 6.457, 13.78], [6.263, 0.182, 13.849], [2.088, 0.186, 13.908], [1.364, 5.026, 14.185], [5.539, 5.022, 14.184], [2.811, 5.027, 14.187], [6.987, 5.023, 14.186], [3.444, 11.313, 14.352], [0.73, 11.313, 14.354], [7.631, 11.325, 14.376], [4.895, 11.325, 14.377], [0.011, 9.151, 14.977], [2.088, 2.858, 14.859], [4.164, 9.151, 14.977], [6.263, 2.847, 14.841], [-0.007, 0.687, 15.555], [2.088, 6.94, 15.547], [4.183, 0.687, 15.555], [6.264, 6.947, 15.553], [6.263, 11.036, 16.241], [-0.001, 4.77, 16.102], [2.088, 11.034, 16.239], [4.176, 4.77, 16.102], [7.633, 2.592, 16.752], [1.375, 8.857, 16.857], [3.46, 2.592, 16.752], [5.549, 8.86, 16.855], [6.977, 8.86, 16.855], [0.715, 2.592, 16.752], [2.8, 8.857, 16.857], [4.894, 2.591, 16.751], [0.001, 7.447, 17.215], [2.088, 1.18, 17.216], [4.174, 7.447, 17.214], [6.264, 1.181, 17.222], [7.635, 12.287, 17.658], [1.368, 6.027, 17.583], [3.458, 12.288, 17.656], [5.544, 6.03, 17.582], [6.983, 6.029, 17.583], [0.717, 12.288, 17.656], [2.808, 6.027, 17.584], [4.892, 12.287, 17.658], [-0.0, 10.11, 18.327], [2.088, 3.861, 18.159], [4.176, 10.11, 18.327], [6.263, 3.862, 18.156], [0.003, 1.666, 18.836], [2.088, 7.915, 18.92], [4.173, 1.666, 18.836], [6.263, 7.918, 18.917], [6.263, 12.022, 19.585], [-0.002, 5.766, 19.45], [2.087, 12.024, 19.579], [4.178, 5.766, 19.45]]}}], "notes_on_the_results": {"notes": ["in cell 1 the two interfaces together are rich in the semiconductor's anions, as the search could choose among a face's endings and add atoms; a real contact with fewer to draw on could have another barrier", "at electron barriers under 0.19 eV the Fermi level is inside r²SCAN's own conduction band, whose electrons may hold the barrier up", "in 1 of its 2 cells the two crystals have mixed, so the interface isn't abrupt: the barrier there is that of the mixed layer found, and not of the contact's own crystal and face, and the interface energy includes the heat of that reaction, as far as this thin cell and short search let it go", "the search could add or remove atoms at the chemical potentials given, as if from a reservoir, and the interface energy includes what that gained; had the two crystals been their only source, with pure elements left over or the alloy's proportions shifted, the same cells would give 1.15 J/m², or less if those elements reacted in turn", "along (001) this ordered alloy is a stack of pure planes, and the search tried only three of each face's four endings, so which parent compound's layer meets the contact, and a surplus of up to a plane, may come from that limit or from only a slight preference"]}, "run_times": ["structure search with the learned potential PET-MAD, 5 runs (193 to 222 atoms): 1,039 to 1,815 s each on 16 vCPUs (AMD EPYC, Intel Xeon).", "r²SCAN relaxation in our DFT code, 2 runs (211 to 218 atoms): 208 to 462 s each on 60 vCPUs (AMD EPYC).", "r²SCAN single point in our DFT code (218 atoms): 469 s on 60 vCPUs (AMD EPYC).", "r²SCAN single point in our DFT code (211 atoms): 196 s on 60 vCPUs (Intel Xeon)."]}